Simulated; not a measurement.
{"formula": "CrTi6S12", "space_group": "C2/m", "property": "electric field gradients and quadrupole couplings", "method": {"name": "r²SCAN", "program": "dft", "known_error": "In our tests on 74 crystals, none a known magnet or with a U, 83 quadrupole couplings lay typically 10% from the measured ones, but small ones can be far off, and in four salts with nearly degenerate d orbitals Fe's Mössbauer splittings were mostly 1.6 to 3 times too large."}, "notes": ["The gradients are for atoms at rest. Vzz is the tensor's principal value of largest size. A coupling is the size of eQVzz/h, for the isotope's tabulated quadrupole moment Q (Stone, IAEA, INDC(NDS)-0833, 2021). A site's number counts its element's sites in the structure's order.", "The gradients are those of the magnetic state, whose order, uneven filling of the orbitals or slight distortion can give a site a gradient or an asymmetry that the structure's symmetry forbids. Where it makes a site's atoms differ, the largest is given. An NQR line leaves out the hyperfine field of that order, which would split it.", "The remaining notes are on the crystal's structure and ground state.", "Without a U, r²SCAN can turn an insulating sulfide or selenide with moments into a metal, as r²SCAN did GaV₄S₈ in our tests, though most such metals had no gap in HSE06 either.", "r²SCAN can give a metal moments that are too large, or that the real one lacks, and can choose the wrong order."], "caution": "Some of these results are doubtful; see the notes after them.", "structure": {"cell": {"a": 13.044, "b": 10.237, "c": 5.919, "beta": 116.67}, "sites": [["Cr", "2a", 0, 0, 0], ["Ti", "4i", 0.2627, 0, 0.2651], ["Ti", "8j", 0.249, 0.3329, 0.2534], ["S", "4i", 0.1278, 0, 0.4544], ["S", "4i", 0.3719, 0, 0.0315], ["S", "8j", 0.1256, 0.3308, 0.459], ["S", "8j", 0.1287, 0.1641, 0.9648]], "relaxed_in": "r²SCAN", "starting_structure": "a guess, made by putting other elements into another crystal's structure, and relaxing or resizing it with learned potentials"}, "values": {"sites": {"Cr": {"Vzz_1e21_V_per_m2": -1.37, "asymmetry": 0.28, "isotope": "53Cr", "quadrupole_coupling_size_MHz": 4.97, "highest_NQR_line_MHz": 2.52}, "Ti1": {"Vzz_1e21_V_per_m2": -2.03, "asymmetry": 0.12, "Vzz_axis": "at 55° to its shortest bond (to S)", "isotope": "49Ti", "quadrupole_coupling_size_MHz": 12.1, "highest_NQR_line_MHz": 2.59}, "Ti2": {"Vzz_1e21_V_per_m2": -1.83, "asymmetry": 0.35, "Vzz_axis": "at 56° to its shortest bond (to S)", "isotope": "49Ti", "quadrupole_coupling_size_MHz": 10.9, "highest_NQR_line_MHz": 2.32}, "S1": {"Vzz_1e21_V_per_m2": 3.13, "asymmetry": 0.09, "isotope": "33S", "quadrupole_coupling_size_MHz": 5.25, "highest_NQR_line_MHz": 2.63}, "S2": {"Vzz_1e21_V_per_m2": -0.79, "asymmetry": 0.27, "isotope": "33S", "quadrupole_coupling_size_MHz": 1.33, "highest_NQR_line_MHz": 0.67}, "S3": {"Vzz_1e21_V_per_m2": -1.26, "asymmetry": 0.55, "isotope": "33S", "quadrupole_coupling_size_MHz": 2.11, "highest_NQR_line_MHz": 1.11}, "S4": {"Vzz_1e21_V_per_m2": 3.26, "asymmetry": 0.31, "isotope": "33S", "quadrupole_coupling_size_MHz": 5.47, "highest_NQR_line_MHz": 2.78}}}, "ground_state": {"method": "r²SCAN", "program": "dft", "energy_above_hull_meV_per_atom": 1, "magnetic_order": "antiferromagnetic"}, "notes_on_the_results": {"notes": ["At Cr, S1, S2, S3 and S4, a coarser mesh of k-points may change the gradient by up to a quarter, or by 0.04 × 10²¹ V/m² where it is small."]}, "run_times": {"this_property": ["r²SCAN single point with electric field gradients, 2 runs (38 atoms, spin-polarised): 83 s (80 k-points) and 1.9 min (180 k-points) on 16 vCPUs."]}}